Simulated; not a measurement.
{"formula": "Pd2Cu9Au", "space_group": "P4/mmm", "property": "relaxed structure and formation energy", "method": {"name": "r²SCAN", "program": "dft", "known_error": "On alloys and other crystals with few anions or none in our tests, it missed measured formation enthalpies by 0.05 eV per atom and volumes by 1.5% on average. Its competing phases and elements may have used any of our builds. Put on one zero, their energies agreed within 0.13 meV per atom in nine of ten, but about one magnetic run in fifty ended in another state."}, "notes": ["A learned potential took the relaxation's first steps, and DFT finished it. No distortion of lower symmetry was looked for, except any that an order of spins or orbitals brings, so the crystal may be unstable against one.", "The values with spin–orbit coupling rest on a further run, with no atom moved. All the others leave it out.", "The hull is built from a list of measured and predicted phases of these elements, in the same method. Most of those were relaxed by a learned potential and then loosely by DFT, which in a few left the potential's cell as it was.", "In our tests the cohesive energies of 22 transition metals missed by 0.4 eV per atom on average, and a compound carries its elements' errors in proportion.", "The states at the Fermi level are averaged over about 0.1 eV.", "A label such as Cu1 counts that element's sites, in the structure's order.", "The formation energy is relative to fcc Pd (ferromagnetic in r²SCAN, unlike the real metal; the moments lower that metal by about 10 meV per Pd atom), fcc Cu and fcc Au.", "Our list of phases has no other structure of this formula, so none was compared."], "values": {"formation_energy_eV_per_atom": -0.085, "energy_above_hull_meV_per_atom": 1, "cohesive_energy_eV_per_atom": 3.97, "band_gap_eV": 0.0, "states_at_fermi_level_per_eV_per_atom": 0.28, "unenhanced_sommerfeld_coefficient_mJ_per_K2_per_mol_of_atoms": 0.67, "density_g_per_cm3": 10.79, "volume_Å3_per_atom": 12.59, "magnetic_order": "none", "formation_energy_with_spin_orbit_eV_per_atom": -0.089, "band_gap_with_spin_orbit_eV": 0.0, "states_at_fermi_level_with_spin_orbit_per_eV_per_atom": 0.29, "dimensions_of_bonding": 3, "is_polar": false, "nearest_neighbours_Å": {"Cu–Cu": 2.59, "Pd–Cu": 2.59, "Cu–Au": 2.61}, "neighbours": {"Pd": "12 Cu (4 at 2.59, 4 at 2.60 and 4 at 2.61 Å) [cuboctahedron]", "Cu1": "4 Au at 2.61 Å and 8 Cu at 2.64 Å [cuboctahedron]", "Cu2": "8 Cu (4 at 2.59 and 4 at 2.61 Å) and 4 Pd at 2.60 Å [cuboctahedron]", "Cu3": "8 Cu (4 at 2.59 and 4 at 2.60 Å) and 4 Pd at 2.61 Å [cuboctahedron]", "Cu4": "2 Pd at 2.59 Å, 8 Cu (2 at 2.60, 4 at 2.61 and 2 at 2.64 Å) and 2 Au at 2.64 Å [cuboctahedron]", "Au": "12 Cu (4 at 2.61 and 8 at 2.64 Å) [cuboctahedron]"}, "shortest_distances_of_other_pairs_Å": {"Pd–Pd": 3.65, "Au–Au": 3.69, "Pd–Au": 3.71}, "lowest_mixture_of_other_formulas": [{"formula": "PdCu6Au", "space_group": "P4/mmm", "share_of_atoms": 0.667, "formation_energy_eV_per_atom": -0.079, "structure_is_from": "Alexandria"}, {"formula": "PdCu3", "space_group": "P4/mmm", "share_of_atoms": 0.333, "formation_energy_eV_per_atom": -0.102, "structure_is_from": "the Materials Project"}], "energy_above_that_mixture_meV_per_atom": 1}, "structure": {"cell": {"a": 3.694, "c": 11.066}, "sites": [["Pd", "2g", 0, 0, 0.3352], ["Cu", "1c", 0.5, 0.5, 0], ["Cu", "2e", 0, 0.5, 0.5], ["Cu", "2h", 0.5, 0.5, 0.3358], ["Cu", "4i", 0, 0.5, 0.171], ["Au", "1a", 0, 0, 0]], "relaxed_in": "r²SCAN", "before_relaxation": {"source": "a calculated one from the Alexandria database", "space_group": "P4/mmm", "cell": {"a": 3.737, "c": 11.235}, "sites": [["Pd", "2g", 0, 0, 0.3353], ["Cu", "1c", 0.5, 0.5, 0], ["Cu", "2e", 0, 0.5, 0.5], ["Cu", "2h", 0.5, 0.5, 0.3361], ["Cu", "4i", 0, 0.5, 0.1714], ["Au", "1a", 0, 0, 0]]}}, "notes_on_the_results": {"notes": ["The relaxed crystal is itself among the listed phases, one from Alexandria.", "No lower state came from starting with parallel spins."]}, "run_times": {"relaxation_and_ground_state": ["The learned potential PET-MAD, first guess at the structure, which DFT may not use (12 atoms): 10 s on 4 vCPUs (Intel Xeon).", "r²SCAN single point, 5 runs (12 atoms): from 13 s (196 k-points, light settings) to 28 s (588 k-points) on 4 vCPUs (AMD EPYC), summing to 96 s.", "r²SCAN relaxation (12 atoms, 256 k-points, 4 steps): 11 s on 16 vCPUs (AMD EPYC).", "r²SCAN single point with band energies (12 atoms, 288 k-points, bands at 149 k-points): 12 s on 16 vCPUs (AMD EPYC).", "r²SCAN single point with density of states (12 atoms, 128 k-points, 1,024-point k-mesh for the density of states): 25 s on 4 vCPUs (AMD EPYC).", "r²SCAN+SOC single point with density of states (12 atoms, 128 k-points, 1,024-point k-mesh for the density of states): 34 s on 16 vCPUs (AMD EPYC).", "Together these used 24 vCPU-minutes."]}}